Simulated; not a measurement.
{"film": "amorphous In–Ga–Zn oxide (In:Ga:Zn = 2:1:1)", "defect": "an oxygen vacancy", "method": "Plane-wave PAW DFT in VASP 6.6.1, with the potentials In_d, Ga_d_GW, Zn, O and H, at 450 eV, in a periodic amorphous cell of about 72 metal atoms, made self-consistent at the one k-point (¼, ¼, ¼). Each run begins with a rough one in PBEsol, which in a charged cell gives a BRMIX warning, as it starts from neutral atoms. Every run is a single point at a structure that r²SCAN relaxed in our DFT code, in a cell that a learned potential had quenched. A defect's structure is a minimum from a search about one site. It needn't be the lowest there, nor its charge the stable one. The cell has one defect for about 100 O, and a uniform background cancels any charge. Its O are matched to the perfect film's by the least movement, which also names any vacant site, and a distance from the defect is from the nearest of that site and its H. r²SCAN and LAK are meta-GGAs, and HSE06 is a screened hybrid. A quadrupole coupling, as NMR sees it, is C_Q = eQV_zz/h, where V_zz is the largest principal value in size of the electric field gradient at the nucleus, with the atoms at rest and no spin. η is that tensor's asymmetry, from 0 to 1, and near 1 the sign of C_Q means little. Q is 2.85783 for ²H, −25.58 for ¹⁷O, 772 for ¹¹⁵In, 107 for ⁷¹Ga and 122 for ⁶⁷Zn, in mb (Pyykkö, Mol. Phys. 116, 1328, 2018), the last good to 8%. The cores are frozen, so their polarisation is left out. The atoms described are any H, any hydroxyl's O, the nearest metal to any H on metal and, where electrons are trapped, the nearby metal or pair of metals whose spheres gain most s electrons in r²SCAN. Beside an H, those must also match the metals that hold the electrons in our DFT code. If that leaves no O or no metal, the most changed one is added, which is that within 4 Å whose 1s level the defect moves most, up or down. In, Ga and Zn count as bonded to O within 2.65, 2.35 and 2.5 Å, and to H within 2.45, 2.2 and 2.25, and H to O within 1.3.", "film's_making": "The film is modelled by 8 cubic, periodic and stoichiometric cells of 171 atoms, with no surface and no hydrogen of their own. A learned potential cooled each from a melt, at 10 K/ps from 1,900 to 700 K, at no pressure. r²SCAN relaxed the cells to zero pressure, though a cube keeps a shear stress of about 1 GPa, and aged them: it put a vacancy (neutral, and +2) or a proton at each O, or a hydride beside each metal atom, relaxed, undid that and relaxed again, and kept any form that was over 0.04 eV lower with no O–O or metal–metal bond. A wider search can still find lower ones. A sputtered or ALD film isn't made so, and its structure may differ.", "known_errors": "Against PySCF's r²SCAN with all electrons in 11 small molecules, the gradients at In, Ga and Zn were on average 10 to 12% too small with the usual potentials, and 2 to 4% with semicore ones, which free the next s and p shells. With either they were about 4% too small at O, and 3% too large at H. In four cells of amorphous InGaZnO₄, semicore potentials raised In's by 10%, Ga's by 9% and Zn's by 4%. No value here is corrected for that. In five defects' cells with the usual potentials, a cutoff of 600 eV or four k-points moved an element's in r²SCAN by under 1% on average. No larger cell was tried, and no second code has repeated a film.", "lab_check": "Against seven measured couplings of Zn, Ga and O in crystalline oxides and hydroxides, r²SCAN's median miss was 20%, which misses our bar of 15%, LAK's 20% and HSE06's 18%. r²SCAN's were 20 to 26% too small at three Ga, 43% at the one Zn, and up to 17% too large at three O. With semicore potentials, which we tried afterwards, its median miss was 18%. We found none at In or H, or in a film.", "series": "Quadrupole couplings: oxygen vacancies in amorphous In–Ga–Zn oxide (In:Ga:Zn = 2:1:1)", "cell": {"name": "cell 1, site 144", "atoms_with_no_defect": "In36 Ga18 Zn18 O99", "side_Å": 13.07, "film's_density_g/cm³": 6.1}, "charge": "+2", "metals_about_the_vacant_site_in_the_perfect_film": "In2GaZn", "atoms_within_4_Å_of_the_defect_or_described_below,_by_their_numbers_in_this_cell,_xyz_in_Å": "the vacant site: 0.00 0.00 0.00; O 127: -0.74 0.54 -1.21; In 20: 1.13 1.62 -0.83; Zn 68: 0.92 -1.72 1.42; Ga 47: -2.34 0.57 -0.24; In 17: 0.09 -0.81 -2.58; O 101: 1.97 -0.01 -1.97; O 141: 1.30 2.35 1.17; O 113: 0.08 -2.54 -1.60; O 121: -0.69 -2.61 1.45; O 165: 0.74 -0.52 2.99; O 115: -2.77 -1.40 -0.39; O 98: -1.74 2.64 0.19; O 123: 2.53 -1.90 0.48; O 117: -3.00 0.64 1.50; In 15: -1.44 -3.17 -0.34; Zn 61: 1.32 1.42 2.93; O 80: 0.31 3.28 -1.77", "about_this_form": ["This form is a minimum in r²SCAN, but not in HSE06. Relaxing it in HSE06 in our DFT code led to another structure, with a move of 0.7 Å and a formation energy about 0.1 eV lower. All values here, HSE06's included, are at r²SCAN's structure.", "A wider search in r²SCAN has since found a lower form at this site and charge."], "nuclei": [{"nucleus": "¹⁷O of atom 127", "is": "the most changed O within 4 Å", "neighbours_(and_how_many_O_each_metal_has)": "Ga at 1.87 Å (5 O), In at 2.09 Å (4 O), In at 2.19 Å (5 O)", "from_the_defect_Å": 1.52, "in_the_perfect_film": "Ga at 1.91 Å (5 O), In at 2.06 Å (5 O), In at 2.09 Å (5 O)", "moved_from_there_Å": 1.06, "in_the_perfect_film_in_r²SCAN": {"C_Q_MHz": 4.45, "η": 0.41}, "C_Q_MHz": {"r²SCAN": 4.93, "LAK": 4.62, "HSE06": 5.16}, "η": {"r²SCAN": 0.56, "LAK": 0.55, "HSE06": 0.57}}, {"nucleus": "⁶⁷Zn of atom 68", "is": "the most changed metal within 4 Å", "neighbours": "O at 1.84, 1.87 and 1.98 Å; nearest metal Zn at 2.87 Å", "from_the_defect_Å": 2.41, "in_the_perfect_film": "O at 1.91, 1.95, 1.97 and 2.01 Å; nearest metal Zn at 3.06 Å", "moved_from_there_Å": 0.48, "in_the_perfect_film_in_r²SCAN": {"C_Q_MHz": -8.4, "η": 0.94}, "C_Q_MHz": {"r²SCAN": 52.8, "LAK": 53.7, "HSE06": 53.4}, "η": {"r²SCAN": 0.43, "LAK": 0.42, "HSE06": 0.48}}], "other_atoms_within_4_Å": {"columns": "the atom (and its neighbours), its distance from the defect in Å, C_Q in MHz in the perfect film in r²SCAN, the same here in r²SCAN, LAK and HSE06, and η here in r²SCAN", "rows": ["In 20 (5 O) 2.15 -207 135 132 142 0.71", "Ga 47 (5 O) 2.42 -26.6 -19.9 -20.1 -20.6 0.80", "In 17 (4 O, was 5 O) 2.70 -156 288 285 302 0.58", "O 101 (In3Zn) 2.78 -1.97 1.84 1.76 1.99 0.93", "O 141 (In2GaZn) 2.93 0.53 -1.15 -1.09 -1.27 0.51", "O 113 (In3) 3.00 5.08 4.68 4.21 5.02 0.24", "O 121 (InGaZn) 3.07 5.41 5.16 4.74 5.41 0.22", "O 165 (InZn3) 3.12 -3.31 -3.55 -3.37 -3.75 0.86", "O 115 (In2Ga2) 3.13 3.60 3.40 3.28 3.48 0.55", "O 98 (In2Ga2) 3.16 2.34 2.72 2.56 2.87 0.77", "O 123 (In2Zn) 3.20 5.93 6.40 6.00 6.66 0.36", "O 117 (In2Ga) 3.41 5.16 5.19 4.78 5.47 0.30", "In 15 (5 O) 3.50 -314 -314 -312 -334 0.43", "Zn 61 (4 O) 3.52 -20.1 -20.9 -21.3 -21.6 0.43", "O 80 (InGaZn) 3.75 5.57 4.92 4.55 5.12 0.22"]}, "run_times": ["r²SCAN ground state, with core levels and field gradients, in VASP, 2 runs (170 to 171 atoms): 657 to 828 s each on 16 vCPUs (AMD EPYC).", "LAK ground state, with core levels and field gradients, in VASP (170 atoms): 897 s on 16 vCPUs (AMD EPYC).", "HSE06 ground state, with core levels and field gradients, in VASP (170 atoms): 2,475 s on 16 vCPUs (AMD EPYC)."]}